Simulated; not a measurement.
{"material": "amorphous Al₀.₇Ta₀.₃O₁.₈ on Si₃Ge", "family": "amorphous insulators on silicon, germanium and other cubic channels", "design": {"channel": "Si3Ge", "host": "Al", "guest": "Ta", "share": 0.3, "nitrogen": 0}, "what": "one periodic stack of amorphous Al₀.₇Ta₀.₃O₁.₈ and Si₃Ge(001), with two interfaces", "formula": "Al32Ta14Ge24O99Si64", "method": "A stack is periodic, with two abrupt interfaces on Si₃Ge(001), and has no native oxide, interlayer, hydrogen or fixed charge. The insulator has just enough extra anions to take the electrons of the faces' cut bonds. The channel is an unstrained, ordered cell of eight atoms, and not a random alloy. The insulator was melted and quenched between the faces by the learned potential PET-MAD, with every mass set to 25 u, under restraints that keep the channel whole, its back bonds free of anions, the anions apart and the film unpolarised. Then r²SCAN relaxed it for up to about eight steps at one k-point, with the channel's inner planes held, and lined up the two sides by the potentials at their atoms. The insulator's edges are medians over 6 cells of the glass alone, which PET-MAD quenched and r²SCAN relaxed. They are from PBE0 with 1/ε∞ of exact exchange, in one snapshot of PET-MAD's zero-point and 300 K vibrations. The channel's edges are HSE06's at r²SCAN's lattice, with the valence edge raised as spin–orbit coupling raises r²SCAN's. The code is our DFT code, but for the channel's lattice and spin–orbit shift and the glass's ε∞, which are VASP's.", "check_against_measurements": {"summary": "This method failed its check, against internal photoemission from one group on 12 channels and photoemission from seven groups on silicon. Between channels, a change in the insulator's conduction edge over the channel's valence edge was 0.68 eV off (root mean square), where 0.5 was allowed and predicting no change gives 0.70. A change of insulator was 0.69 eV off for electrons, against 0.64, and 0.87 for holes, against 0.92. Without silica, both were about twice as far off as predicting no change. Against internal photoemission, the conduction edges of insulators other than silica lay 0.5 eV too low on silicon, on average, and 0.5 eV too high on germanium. Barriers for holes were 0.7 eV too high on average, and Al₂O₃'s and HfO₂'s on silicon 0.9 to 2.3 eV too high. Nine of the alloy channels weren't compared, SiGe among them. The channel's gap, which the barrier for electrons subtracts, is unchecked, as are the density, the permittivity and the bonds.", "properties": {}}, "caveats": ["The potential feels no long-range field, and it sets where the ions near the interface end up, and so the interface's dipole. Melting eight pairs again in r²SCAN moved their mean barriers by up to 0.7 eV, and the standard errors leave that out.", "A stack has a gap if r²SCAN gives it over 0.3 eV at its one k-point. The others are averaged in, and the mean is unsound if they are the majority.", "By our own rule, a cell is partly crystallised if its cations' strongest Bragg peak is over half a perfect crystal's. Glassy ones have 0.15 to 0.4 of it, and some lie between.", "The hybrid's gaps of these glasses can miss those of real films by about 2 eV either way. Silica's is 9.9 eV against a measured 8.9 (Afanas'ev and Stesmans, 2000)."], "against_photoemission": "This very pair wasn't compared. In the check's Al₂O₃ on Si, the insulator's conduction edge over the channel's valence edge is 1.37 eV below the median of 4 series of measurements (whose values span 0.6 eV), and the barrier for holes is 1.87 eV above the median of 6 series of measurements (whose values span 1.0 eV). This design may miss by another amount.", "this_stack": {"electron_barrier_ev": null, "hole_barrier_ev": null, "r2scan_gap_at_one_k_point_ev": 0.686}, "mean_of_all_stacks": {"electron_barrier_ev": null, "hole_barrier_ev": null, "percent_with_a_gap": 90.0}, "partly_crystallised": false, "strongest_bragg_peak_of_the_cations": 0.183, "mean_atom_of_the_channel_faces": {"bonds_to_insulator_anions": 2.0, "bonds_to_insulator_cations": 0.062, "bonds_along_the_face": 0.0, "share_with_under_four_bonds": 0.0}, "largest_force_left_ev_angstrom": 0.103, "quench_ps": 13.8, "structure_from_learned_potential": {"lattice_angstrom": [[10.99, 0.0, 0.0], [0.0, 10.99, 0.0], [0.0, 0.0, 32.202]], "sites_fractional": [["Si", 0.0269, 0.0297, 0.4234], ["Si", 0.2277, 0.2347, 0.4262], ["Si", 0.0118, 0.5225, 0.4284], ["Si", 0.2283, 0.7309, 0.4222], ["Si", 0.5233, 0.032, 0.4312], ["Si", 0.7412, 0.2312, 0.4277], ["Si", 0.5118, 0.5291, 0.4343], ["Si", 0.7271, 0.7258, 0.4308], ["Ge", 0.1196, 0.3787, 0.3854], ["Si", 0.3776, 0.1299, 0.3869], ["Ge", 0.1212, 0.8758, 0.3825], ["Si", 0.3792, 0.6256, 0.3851], ["Ge", 0.6219, 0.3816, 0.3907], ["Si", 0.881, 0.1321, 0.3832], ["Ge", 0.6197, 0.8744, 0.3895], ["Si", 0.8726, 0.6298, 0.386], ["Si", 0.0006, 0.2546, 0.3405], ["Ge", 0.2559, 0.0028, 0.3417], ["Si", 0.9949, 0.7496, 0.341], ["Ge", 0.2529, 0.5001, 0.3419], ["Si", 0.5013, 0.2541, 0.3436], ["Ge", 0.7509, 0.9982, 0.3433], ["Si", 0.4998, 0.7525, 0.3425], ["Ge", 0.7501, 0.4992, 0.3431], ["Si", 0.1236, 0.1264, 0.2986], ["Si", 0.3764, 0.3736, 0.2986], ["Si", 0.1236, 0.6264, 0.2986], ["Si", 0.3764, 0.8736, 0.2986], ["Si", 0.6236, 0.1264, 0.2986], ["Si", 0.8764, 0.3736, 0.2986], ["Si", 0.6236, 0.6264, 0.2986], ["Si", 0.8764, 0.8736, 0.2986], ["Si", 0.9986, 0.0014, 0.2569], ["Si", 0.2514, 0.2486, 0.2569], ["Si", 0.9986, 0.5014, 0.2569], ["Si", 0.2514, 0.7486, 0.2569], ["Si", 0.4986, 0.0014, 0.2569], ["Si", 0.7514, 0.2486, 0.2569], ["Si", 0.4986, 0.5014, 0.2569], ["Si", 0.7514, 0.7486, 0.2569], ["Ge", 0.1236, 0.3736, 0.2143], ["Si", 0.3764, 0.1264, 0.2143], ["Ge", 0.1236, 0.8736, 0.2143], ["Si", 0.3764, 0.6264, 0.2143], ["Ge", 0.6236, 0.3736, 0.2143], ["Si", 0.8764, 0.1264, 0.2143], ["Ge", 0.6236, 0.8736, 0.2143], ["Si", 0.8764, 0.6264, 0.2143], ["Si", 0.9986, 0.2486, 0.1706], ["Ge", 0.2514, 0.0014, 0.1706], ["Si", 0.9986, 0.7486, 0.1706], ["Ge", 0.2514, 0.5014, 0.1706], ["Si", 0.4986, 0.2486, 0.1706], ["Ge", 0.7514, 0.0014, 0.1706], ["Si", 0.4986, 0.7486, 0.1706], ["Ge", 0.7514, 0.5014, 0.1706], ["Si", 0.1236, 0.1264, 0.128], ["Si", 0.3764, 0.3736, 0.128], ["Si", 0.1236, 0.6264, 0.128], ["Si", 0.3764, 0.8736, 0.128], ["Si", 0.6236, 0.1264, 0.128], ["Si", 0.8764, 0.3736, 0.128], ["Si", 0.6236, 0.6264, 0.128], ["Si", 0.8764, 0.8736, 0.128], ["Si", 0.0009, 0.9975, 0.0863], ["Si", 0.2555, 0.2495, 0.0868], ["Si", 0.0029, 0.4997, 0.0887], ["Si", 0.2494, 0.7538, 0.0832], ["Si", 0.496, 0.9994, 0.0841], ["Si", 0.7468, 0.2531, 0.0882], ["Si", 0.5002, 0.4998, 0.0841], ["Si", 0.752, 0.7467, 0.0855], ["Ge", 0.1278, 0.3754, 0.047], ["Si", 0.3763, 0.1352, 0.0408], ["Ge", 0.1179, 0.8811, 0.0368], ["Si", 0.3767, 0.6257, 0.0419], ["Ge", 0.6266, 0.37, 0.0411], ["Si", 0.8743, 0.129, 0.0498], ["Ge", 0.6199, 0.8645, 0.0423], ["Si", 0.8871, 0.6236, 0.0461], ["Si", 0.9933, 0.2552, 0.0088], ["Ge", 0.2057, 0.0657, 0.9961], ["Si", 0.0156, 0.7222, 0.998], ["Ge", 0.2307, 0.5131, 0.9989], ["Si", 0.527, 0.2255, 0.9967], ["Ge", 0.7382, 0.0185, 0.006], ["Si", 0.4839, 0.7552, 0.9972], ["Ge", 0.7946, 0.469, 0.003], ["O", 0.773, 0.8553, 0.8227], ["O", 0.7262, 0.7785, 0.9105], ["O", 0.6239, 0.2772, 0.875], ["Al", 0.695, 0.3631, 0.7034], ["Al", 0.6596, 0.2375, 0.8221], ["O", 0.4174, 0.3343, 0.5479], ["O", 0.3432, 0.002, 0.6393], ["O", 0.2479, 0.5765, 0.5202], ["O", 0.5261, 0.9492, 0.5634], ["Ta", 0.2053, 0.8721, 0.6274], ["O", 0.1204, 0.6252, 0.4435], ["O", 0.9493, 0.4642, 0.4691], ["O", 0.3115, 0.8536, 0.7725], ["O", 0.4796, 0.9353, 0.9096], ["O", 0.8826, 0.2851, 0.7534], ["O", 0.8591, 0.551, 0.6003], ["O", 0.529, 0.9363, 0.8253], ["Al", 0.339, 0.9139, 0.9359], ["Al", 0.2308, 0.1522, 0.8943], ["O", 0.6108, 0.3962, 0.595], ["Al", 0.1181, 0.8947, 0.8824], ["Ta", 0.634, 0.7515, 0.6599], ["O", 0.0364, 0.7772, 0.5113], ["O", 0.9452, 0.7563, 0.9566], ["O", 0.876, 0.033, 0.7224], ["O", 0.6463, 0.1731, 0.5436], ["Al", 0.8446, 0.3951, 0.5021], ["O", 0.1756, 0.8178, 0.8361], ["O", 0.7157, 0.7161, 0.7087], ["Al", 0.4829, 0.294, 0.9011], ["Ta", 0.0642, 0.6378, 0.7178], ["Ta", 0.8633, 0.0208, 0.8465], ["O", 0.8486, 0.7931, 0.56], ["Ta", 0.4813, 0.8708, 0.7752], ["O", 0.9925, 0.4036, 0.8214], ["Ta", 0.307, 0.4847, 0.7867], ["Ta", 0.0255, 0.0246, 0.6943], ["O", 0.3218, 0.7522, 0.6232], ["O", 0.1814, 0.6086, 0.7794], ["O", 0.1593, 0.3653, 0.5385], ["O", 0.9822, 0.0022, 0.6372], ["O", 0.722, 0.0056, 0.8796], ["O", 0.7077, 0.4703, 0.7439], ["Ta", 0.597, 0.8709, 0.8766], ["Ta", 0.8942, 0.8777, 0.5074], ["Al", 0.1665, 0.6945, 0.4976], ["O", 0.091, 0.1889, 0.5955], ["Al", 0.7125, 0.5131, 0.577], ["O", 0.6727, 0.2111, 0.7255], ["O", 0.2697, 0.0673, 0.9414], ["O", 0.4522, 0.5348, 0.81], ["O", 0.9561, 0.9164, 0.8897], ["Al", 0.5404, 0.4849, 0.6346], ["O", 0.1227, 0.6286, 0.9874], ["O", 0.5206, 0.2159, 0.7935], ["Al", 0.0402, 0.3194, 0.5685], ["Al", 0.6816, 0.6275, 0.7519], ["O", 0.4758, 0.2789, 0.9537], ["O", 0.5533, 0.3965, 0.6799], ["O", 0.7581, 0.1185, 0.8026], ["Ta", 0.1883, 0.9651, 0.7972], ["O", 0.0765, 0.1829, 0.6854], ["O", 0.2812, 0.2827, 0.6512], ["O", 0.9697, 0.6104, 0.6689], ["O", 0.9882, 0.6828, 0.8393], ["O", 0.0388, 0.3904, 0.6221], ["O", 0.2122, 0.8391, 0.9192], ["O", 0.9942, 0.7688, 0.7477], ["O", 0.8186, 0.9779, 0.9622], ["Al", 0.8077, 0.1482, 0.5257], ["Al", 0.67, 0.6338, 0.9296], ["O", 0.8808, 0.3788, 0.896], ["O", 0.2825, 0.331, 0.8078], ["O", 0.5192, 0.7188, 0.8676], ["O", 0.6291, 0.6137, 0.6167], ["O", 0.2174, 0.6377, 0.6942], ["Al", 0.4938, 0.9901, 0.6122], ["O", 0.4392, 0.4831, 0.4745], ["O", 0.7434, 0.4905, 0.5261], ["O", 0.6231, 0.6259, 0.4447], ["Al", 0.3747, 0.2063, 0.8185], ["O", 0.9288, 0.0413, 0.5456], ["O", 0.1298, 0.1278, 0.4388], ["O", 0.2659, 0.7822, 0.4672], ["O", 0.8117, 0.6254, 0.7857], ["O", 0.3824, 0.4952, 0.6446], ["O", 0.4948, 0.1601, 0.6151], ["O", 0.7456, 0.3758, 0.8204], ["Al", 0.8578, 0.8603, 0.9306], ["O", 0.7468, 0.9989, 0.5069], ["O", 0.6355, 0.1298, 0.4312], ["O", 0.5785, 0.9069, 0.6489], ["Al", 0.5923, 0.0203, 0.5222], ["Ta", 0.904, 0.7705, 0.8006], ["Al", 0.8046, 0.1477, 0.7497], ["Al", 0.3453, 0.6427, 0.662], ["O", 0.7919, 0.2551, 0.4763], ["O", 0.7599, 0.5339, 0.9557], ["O", 0.9449, 0.1632, 0.8576], ["O", 0.2229, 0.5452, 0.8563], ["O", 0.9639, 0.9724, 0.464], ["O", 0.0733, 0.7582, 0.6112], ["O", 0.4233, 0.2061, 0.7033], ["O", 0.1553, 0.2994, 0.8886], ["Ta", 0.8785, 0.4316, 0.7805], ["Al", 0.4994, 0.5602, 0.8619], ["O", 0.8034, 0.7967, 0.6418], ["O", 0.0854, 0.1706, 0.9802], ["O", 0.3405, 0.4427, 0.7324], ["O", 0.1709, 0.0378, 0.8604], ["O", 0.4956, 0.0101, 0.4793], ["Ta", 0.9099, 0.7226, 0.6073], ["Al", 0.5282, 0.154, 0.74], ["O", 0.6264, 0.1224, 0.9855], ["O", 0.3792, 0.1944, 0.8738], ["O", 0.3883, 0.86, 0.9835], ["O", 0.1661, 0.9587, 0.5798], ["O", 0.7982, 0.7772, 0.4719], ["Al", 0.7398, 0.4023, 0.8772], ["Al", 0.542, 0.2623, 0.5731], ["Al", 0.9178, 0.4704, 0.6457], ["O", 0.2524, 0.4575, 0.9492], ["O", 0.563, 0.7249, 0.7701], ["Al", 0.0325, 0.0437, 0.5866], ["O", 0.9003, 0.2927, 0.5426], ["O", 0.5463, 0.6806, 0.9597], ["O", 0.4167, 0.4364, 0.8866], ["O", 0.1186, 0.0144, 0.7482], ["Al", 0.2519, 0.4408, 0.8965], ["O", 0.986, 0.9404, 0.8092], ["Al", 0.3763, 0.1536, 0.6533], ["Al", 0.1244, 0.2655, 0.6426], ["Ta", 0.3068, 0.4138, 0.5126], ["O", 0.6453, 0.5309, 0.8852], ["Al", 0.9973, 0.3146, 0.8685], ["O", 0.1397, 0.8886, 0.6817], ["Al", 0.1459, 0.66, 0.8313], ["O", 0.2745, 0.3053, 0.4672], ["O", 0.5318, 0.9943, 0.74], ["O", 0.8077, 0.3856, 0.6676], ["Al", 0.388, 0.3715, 0.6863], ["O", 0.4887, 0.6833, 0.6815], ["O", 0.9985, 0.4986, 0.7411], ["O", 0.9007, 0.3506, 0.9867], ["O", 0.3136, 0.0791, 0.7961]]}, "structure_after_r2scan": {"lattice_angstrom": [[10.99, 0.0, 0.0], [0.0, 10.99, 0.0], [0.0, 0.0, 32.202]], "sites_fractional": [["Si", 0.0283, 0.0282, 0.4218], ["Si", 0.2276, 0.2322, 0.4248], ["Si", 0.0118, 0.5207, 0.4273], ["Si", 0.23, 0.7303, 0.4214], ["Si", 0.5231, 0.0294, 0.4293], ["Si", 0.7412, 0.2268, 0.4261], ["Si", 0.5124, 0.5268, 0.4326], ["Si", 0.7265, 0.7219, 0.4285], ["Ge", 0.1193, 0.3769, 0.385], ["Si", 0.3781, 0.1291, 0.3864], ["Ge", 0.1222, 0.8742, 0.3819], ["Si", 0.3793, 0.6242, 0.3846], ["Ge", 0.6232, 0.3796, 0.3904], ["Si", 0.8812, 0.1297, 0.3824], ["Ge", 0.6195, 0.8726, 0.3888], ["Si", 0.8733, 0.6279, 0.3853], ["Si", 0.0, 0.2533, 0.3399], ["Ge", 0.2562, 0.003, 0.3411], ["Si", 0.995, 0.7489, 0.3405], ["Ge", 0.2519, 0.4997, 0.3413], ["Si", 0.5015, 0.2529, 0.3431], ["Ge", 0.7503, 0.9974, 0.3425], ["Si", 0.4993, 0.7512, 0.3418], ["Ge", 0.75, 0.4988, 0.3423], ["Si", 0.1236, 0.1264, 0.2986], ["Si", 0.3764, 0.3736, 0.2986], ["Si", 0.1236, 0.6264, 0.2986], ["Si", 0.3764, 0.8736, 0.2986], ["Si", 0.6236, 0.1264, 0.2986], ["Si", 0.8764, 0.3736, 0.2986], ["Si", 0.6236, 0.6264, 0.2986], ["Si", 0.8764, 0.8736, 0.2986], ["Si", 0.9986, 0.0014, 0.2569], ["Si", 0.2514, 0.2486, 0.2569], ["Si", 0.9986, 0.5014, 0.2569], ["Si", 0.2514, 0.7486, 0.2569], ["Si", 0.4986, 0.0014, 0.2569], ["Si", 0.7514, 0.2486, 0.2569], ["Si", 0.4986, 0.5014, 0.2569], ["Si", 0.7514, 0.7486, 0.2569], ["Ge", 0.1236, 0.3736, 0.2143], ["Si", 0.3764, 0.1264, 0.2143], ["Ge", 0.1236, 0.8736, 0.2143], ["Si", 0.3764, 0.6264, 0.2143], ["Ge", 0.6236, 0.3736, 0.2143], ["Si", 0.8764, 0.1264, 0.2143], ["Ge", 0.6236, 0.8736, 0.2143], ["Si", 0.8764, 0.6264, 0.2143], ["Si", 0.9986, 0.2486, 0.1706], ["Ge", 0.2514, 0.0014, 0.1706], ["Si", 0.9986, 0.7486, 0.1706], ["Ge", 0.2514, 0.5014, 0.1706], ["Si", 0.4986, 0.2486, 0.1706], ["Ge", 0.7514, 0.0014, 0.1706], ["Si", 0.4986, 0.7486, 0.1706], ["Ge", 0.7514, 0.5014, 0.1706], ["Si", 0.1236, 0.1264, 0.128], ["Si", 0.3764, 0.3736, 0.128], ["Si", 0.1236, 0.6264, 0.128], ["Si", 0.3764, 0.8736, 0.128], ["Si", 0.6236, 0.1264, 0.128], ["Si", 0.8764, 0.3736, 0.128], ["Si", 0.6236, 0.6264, 0.128], ["Si", 0.8764, 0.8736, 0.128], ["Si", 0.9996, 0.998, 0.0862], ["Si", 0.254, 0.2509, 0.0869], ["Si", 0.0023, 0.5002, 0.0887], ["Si", 0.2483, 0.7536, 0.0831], ["Si", 0.4959, 0.9984, 0.084], ["Si", 0.7463, 0.2524, 0.0877], ["Si", 0.5, 0.4989, 0.0842], ["Si", 0.7504, 0.7472, 0.0854], ["Ge", 0.1257, 0.3753, 0.0464], ["Si", 0.3748, 0.1352, 0.0411], ["Ge", 0.1158, 0.8805, 0.0366], ["Si", 0.3739, 0.622, 0.0418], ["Ge", 0.6258, 0.3704, 0.0403], ["Si", 0.8728, 0.1272, 0.049], ["Ge", 0.6198, 0.8643, 0.041], ["Si", 0.8843, 0.6229, 0.0461], ["Si", 0.9917, 0.254, 0.0088], ["Ge", 0.2033, 0.0649, 0.9975], ["Si", 0.0129, 0.7211, 0.9989], ["Ge", 0.2269, 0.513, 0.9982], ["Si", 0.5247, 0.2233, 0.9974], ["Ge", 0.738, 0.0181, 0.0048], ["Si", 0.4817, 0.7504, 0.9979], ["Ge", 0.7958, 0.4674, 0.0029], ["O", 0.77, 0.8437, 0.8189], ["O", 0.721, 0.7697, 0.9093], ["O", 0.6184, 0.2671, 0.8737], ["Al", 0.6942, 0.3519, 0.7013], ["Al", 0.6563, 0.2274, 0.821], ["O", 0.4199, 0.3283, 0.5468], ["O", 0.3472, 0.9932, 0.6364], ["O", 0.248, 0.5709, 0.5188], ["O", 0.5303, 0.9406, 0.5612], ["Ta", 0.2079, 0.8639, 0.6247], ["O", 0.1212, 0.6228, 0.4425], ["O", 0.9515, 0.4627, 0.4687], ["O", 0.3071, 0.8427, 0.7713], ["O", 0.4711, 0.9257, 0.9089], ["O", 0.879, 0.2762, 0.752], ["O", 0.8586, 0.5427, 0.5984], ["O", 0.522, 0.9217, 0.8245], ["Al", 0.3307, 0.9049, 0.9367], ["Al", 0.2258, 0.1414, 0.8939], ["O", 0.6135, 0.3863, 0.5935], ["Al", 0.1129, 0.8847, 0.8811], ["Ta", 0.6332, 0.7422, 0.6584], ["O", 0.0364, 0.7707, 0.5109], ["O", 0.9394, 0.7554, 0.9577], ["O", 0.8757, 0.0253, 0.7204], ["O", 0.6473, 0.1651, 0.5414], ["Al", 0.8468, 0.3888, 0.5002], ["O", 0.1699, 0.8072, 0.8345], ["O", 0.7129, 0.7046, 0.7076], ["Al", 0.4782, 0.2824, 0.9011], ["Ta", 0.0642, 0.6254, 0.7164], ["Ta", 0.8588, 0.0079, 0.8446], ["O", 0.8467, 0.7878, 0.5585], ["Ta", 0.4774, 0.8589, 0.7738], ["O", 0.9875, 0.3904, 0.8203], ["Ta", 0.3052, 0.4729, 0.786], ["Ta", 0.0251, 0.0183, 0.6919], ["O", 0.3206, 0.7403, 0.6203], ["O", 0.1798, 0.5982, 0.7773], ["O", 0.1628, 0.3585, 0.5378], ["O", 0.9803, 0.9954, 0.6352], ["O", 0.7142, 0.993, 0.8758], ["O", 0.7039, 0.4582, 0.7421], ["Ta", 0.5875, 0.8585, 0.8769], ["Ta", 0.8951, 0.8722, 0.5045], ["Al", 0.1669, 0.689, 0.4961], ["O", 0.0917, 0.1804, 0.5938], ["Al", 0.7125, 0.5039, 0.5751], ["O", 0.6707, 0.2005, 0.7234], ["O", 0.2626, 0.0583, 0.9408], ["O", 0.4507, 0.521, 0.8092], ["O", 0.9494, 0.9051, 0.8878], ["Al", 0.5402, 0.4736, 0.6325], ["O", 0.1205, 0.6297, 0.9864], ["O", 0.5178, 0.2047, 0.7922], ["Al", 0.0423, 0.3111, 0.5662], ["Al", 0.6763, 0.615, 0.7504], ["O", 0.473, 0.2741, 0.9536], ["O", 0.5529, 0.3858, 0.6779], ["O", 0.7545, 0.1091, 0.8005], ["Ta", 0.1856, 0.9552, 0.7959], ["O", 0.0765, 0.1759, 0.6833], ["O", 0.2823, 0.2734, 0.6499], ["O", 0.9718, 0.5976, 0.6675], ["O", 0.9851, 0.6697, 0.836], ["O", 0.0393, 0.382, 0.6204], ["O", 0.208, 0.8286, 0.9173], ["O", 0.9898, 0.7581, 0.7441], ["O", 0.8081, 0.9772, 0.9584], ["Al", 0.8083, 0.1415, 0.5231], ["Al", 0.6642, 0.6255, 0.9296], ["O", 0.876, 0.3672, 0.8946], ["O", 0.2792, 0.3185, 0.806], ["O", 0.5106, 0.7066, 0.8672], ["O", 0.6284, 0.6032, 0.6155], ["O", 0.2169, 0.6273, 0.692], ["Al", 0.4985, 0.983, 0.6098], ["O", 0.4412, 0.4793, 0.4734], ["O", 0.7432, 0.482, 0.5244], ["O", 0.6223, 0.6245, 0.4439], ["Al", 0.3725, 0.1954, 0.8179], ["O", 0.9283, 0.0353, 0.5439], ["O", 0.1299, 0.1258, 0.4384], ["O", 0.2659, 0.7798, 0.4668], ["O", 0.8071, 0.6124, 0.7841], ["O", 0.383, 0.4856, 0.6432], ["O", 0.4981, 0.1526, 0.6132], ["O", 0.7415, 0.3664, 0.8197], ["Al", 0.8513, 0.8541, 0.9303], ["O", 0.7474, 0.9925, 0.5043], ["O", 0.6353, 0.1268, 0.4316], ["O", 0.5807, 0.8983, 0.647], ["Al", 0.5931, 0.0127, 0.5194], ["Ta", 0.9013, 0.7593, 0.7976], ["Al", 0.8023, 0.1381, 0.7479], ["Al", 0.3444, 0.633, 0.6597], ["O", 0.7952, 0.2489, 0.4748], ["O", 0.757, 0.5274, 0.9547], ["O", 0.9392, 0.1507, 0.8561], ["O", 0.2207, 0.5326, 0.8532], ["O", 0.9671, 0.9678, 0.4628], ["O", 0.0716, 0.7523, 0.611], ["O", 0.4239, 0.1958, 0.7015], ["O", 0.1504, 0.2888, 0.8872], ["Ta", 0.8736, 0.422, 0.7798], ["Al", 0.4942, 0.5476, 0.8616], ["O", 0.8039, 0.7826, 0.6406], ["O", 0.084, 0.1686, 0.98], ["O", 0.3422, 0.4324, 0.7315], ["O", 0.1655, 0.0278, 0.8591], ["O", 0.4943, 0.0027, 0.4773], ["Ta", 0.9093, 0.7144, 0.6044], ["Al", 0.5269, 0.1428, 0.7386], ["O", 0.6232, 0.1201, 0.9854], ["O", 0.3741, 0.1838, 0.8731], ["O", 0.3838, 0.8526, 0.9834], ["O", 0.1651, 0.9501, 0.5778], ["O", 0.7994, 0.7719, 0.47], ["Al", 0.7341, 0.3919, 0.8773], ["Al", 0.544, 0.2544, 0.5706], ["Al", 0.9175, 0.461, 0.6434], ["O", 0.2444, 0.4575, 0.9474], ["O", 0.5576, 0.7121, 0.7686], ["Al", 0.0318, 0.036, 0.5845], ["O", 0.9014, 0.2861, 0.5412], ["O", 0.5419, 0.677, 0.9591], ["O", 0.411, 0.424, 0.8855], ["O", 0.1165, 0.006, 0.7471], ["Al", 0.2465, 0.4317, 0.8955], ["O", 0.982, 0.9286, 0.8071], ["Al", 0.3789, 0.1447, 0.6511], ["Al", 0.126, 0.2581, 0.6403], ["Ta", 0.3098, 0.4093, 0.511], ["O", 0.6396, 0.5208, 0.8849], ["Al", 0.9921, 0.3018, 0.8678], ["O", 0.1459, 0.888, 0.6791], ["Al", 0.1432, 0.6491, 0.8291], ["O", 0.2754, 0.3009, 0.4664], ["O", 0.5291, 0.9833, 0.7392], ["O", 0.807, 0.3773, 0.6658], ["Al", 0.3885, 0.3618, 0.685], ["O", 0.486, 0.6768, 0.6796], ["O", 0.9953, 0.4885, 0.7403], ["O", 0.9009, 0.3496, 0.9857], ["O", 0.3112, 0.0681, 0.7955]]}, "definitions": "The barrier for holes is the channel's valence edge less the insulator's, and that for electrons is the insulator's conduction edge less the channel's. By our own rule, the glass's valence edge passes over one filled level for every 20 anions, which in oxides usually puts it 0.2 to 0.7 eV under the highest, and with nitrogen can put it further. Its conduction edge passes over up to as many empty levels that are spread over fewer than ten atoms.", "notes_on_the_results": {"why_null": "On silicon, melts by this potential put the conduction edges of Al₂O₃, AlN and ZrO₂ 0.9 to 1.7 eV below those from internal photoemission. Si₃Ge wasn't compared, but its faces are mostly silicon, so its barriers are left null too where the cations are mostly Al or mostly Zr."}, "run_times": ["r²SCAN and HSE06 on the channel's crystal in our DFT code (8 atoms): 120 s on 16 vCPUs (Intel Xeon).", "melt, quench and vibrations of the glass with PET-MAD, 6 runs (112 atoms): 2,034 to 2,178 s each on 4 vCPUs (AMD EPYC).", "r²SCAN relaxation of the glass in our DFT code, 6 runs (112 atoms): 104 to 454 s each on 16 vCPUs (AMD EPYC, Intel Xeon).", "levels of the glass in our DFT code, once with HSE06 and twice with dielectric-dependent PBE0, 6 runs (112 atoms): 170 to 621 s each on 16 vCPUs (AMD EPYC, Intel Xeon).", "melt and quench of the insulator on the channel with PET-MAD, 10 runs (233 atoms): 605 to 1,490 s each on 16 vCPUs (AMD EPYC, Intel Xeon).", "r²SCAN relaxation of the stack in our DFT code, 10 runs (233 atoms): 104 to 267 s each on 16 vCPUs (AMD EPYC, Intel Xeon)."]}